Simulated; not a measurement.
{"formula": "Hf2ON2", "space_group": "P1", "property": "relaxed structure and formation energy", "method": {"name": "r²SCAN", "program": "dft", "known_error": "On compounds other than oxides and halides in our tests, it missed measured formation enthalpies by 0.06 eV per atom and volumes by 1.6% on average. Its competing phases and elements may have used any of our builds. Put on one zero, their energies agreed within 0.13 meV per atom in nine of ten, but about one magnetic run in fifty ended in another state."}, "notes": ["A learned potential took the relaxation's first steps, and DFT finished it. No distortion of lower symmetry was looked for, except any that an order of spins or orbitals brings, so the crystal may be unstable against one.", "The values with spin–orbit coupling rest on a further run, with no atom moved. All the others leave it out.", "The hull is built from a list of measured and predicted phases of these elements, in the same method. Most of those were relaxed by a learned potential and then loosely by DFT, which in a few left the potential's cell as it was.", "In our tests the cohesive energies of 22 transition metals missed by 0.4 eV per atom on average, and a compound carries its elements' errors in proportion.", "A label such as Hf1 counts that element's sites, in the structure's order.", "The formation energy is relative to hcp Hf, O₂ molecules and N₂ molecules.", "The gap in r²SCAN is typically 20 to 30% too narrow, by our tests."], "structure": {"cell": {"a": 8.692, "b": 8.697, "c": 8.7, "alpha": 109.37, "beta": 109.34, "gamma": 109.49}, "sites": [["Hf", "1a", 0, 0, 0], ["Hf", "1a", 0.0036, 0.5179, 0.5026], ["Hf", "1a", 0.0266, 0.2865, 0.7394], ["Hf", "1a", 0.2073, 0.7483, 0.9542], ["Hf", "1a", 0.2368, 0.9644, 0.6989], ["Hf", "1a", 0.2468, 0.4747, 0.213], ["Hf", "1a", 0.279, 0.247, 0.5212], ["Hf", "1a", 0.4467, 0.2072, 0.2286], ["Hf", "1a", 0.479, 0.4891, 0.9697], ["Hf", "1a", 0.4891, 0.9888, 0.4798], ["Hf", "1a", 0.5254, 0.7816, 0.7427], ["Hf", "1a", 0.7127, 0.758, 0.4595], ["Hf", "1a", 0.7366, 0.0313, 0.2706], ["Hf", "1a", 0.75, 0.5363, 0.786], ["Hf", "1a", 0.7831, 0.2551, 0.0304], ["Hf", "1a", 0.9613, 0.7106, 0.2399], ["O", "1a", 0.0248, 0.2603, 0.4729], ["O", "1a", 0.515, 0.4667, 0.23], ["O", "1a", 0.5309, 0.0499, 0.7612], ["O", "1a", 0.538, 0.2717, 0.5233], ["O", "1a", 0.7207, 0.2741, 0.2524], ["O", "1a", 0.7272, 0.7713, 0.2166], ["O", "1a", 0.771, 0.7657, 0.7174], ["O", "1a", 0.9739, 0.2244, 0.9381], ["N", "1a", 0.0355, 0.5057, 0.2595], ["N", "1a", 0.2217, 0.2407, 0.2615], ["N", "1a", 0.2239, 0.9655, 0.4418], ["N", "1a", 0.2326, 0.0178, 0.9558], ["N", "1a", 0.2501, 0.2285, 0.7573], ["N", "1a", 0.2671, 0.5458, 0.0071], ["N", "1a", 0.267, 0.7297, 0.7269], ["N", "1a", 0.4518, 0.7269, 0.4587], ["N", "1a", 0.4635, 0.9605, 0.219], ["N", "1a", 0.485, 0.5335, 0.7479], ["N", "1a", 0.7155, 0.449, 0.977], ["N", "1a", 0.7526, 0.9892, 0.0236], ["N", "1a", 0.7698, 0.0327, 0.5356], ["N", "1a", 0.9418, 0.483, 0.71], ["N", "1a", 0.9563, 0.7381, 0.5003], ["N", "1a", 0.9999, 0.7732, 0.0325]], "relaxed_in": "r²SCAN", "before_relaxation": {"source": "a calculated one from the Materials Project", "space_group": "P1", "cell": {"a": 8.663, "b": 8.667, "c": 8.669, "alpha": 109.37, "beta": 109.34, "gamma": 109.49}, "sites": [["Hf", "1a", 0, 0, 0], ["Hf", "1a", 0.0032, 0.5173, 0.5025], ["Hf", "1a", 0.0272, 0.2868, 0.7401], ["Hf", "1a", 0.2071, 0.7484, 0.9544], ["Hf", "1a", 0.2369, 0.964, 0.6991], ["Hf", "1a", 0.2467, 0.4742, 0.2131], ["Hf", "1a", 0.2791, 0.2471, 0.522], ["Hf", "1a", 0.4469, 0.2073, 0.2295], ["Hf", "1a", 0.4795, 0.4894, 0.9707], ["Hf", "1a", 0.4893, 0.9893, 0.4807], ["Hf", "1a", 0.5255, 0.7818, 0.743], ["Hf", "1a", 0.7123, 0.7578, 0.4597], ["Hf", "1a", 0.7368, 0.0315, 0.2715], ["Hf", "1a", 0.7499, 0.5365, 0.7863], ["Hf", "1a", 0.7833, 0.2547, 0.0309], ["Hf", "1a", 0.9611, 0.7104, 0.2403], ["O", "1a", 0.0251, 0.2604, 0.4739], ["O", "1a", 0.5146, 0.4666, 0.2306], ["O", "1a", 0.5311, 0.0497, 0.7619], ["O", "1a", 0.5378, 0.2718, 0.5239], ["O", "1a", 0.7206, 0.2738, 0.253], ["O", "1a", 0.727, 0.7713, 0.2173], ["O", "1a", 0.7704, 0.7655, 0.7176], ["O", "1a", 0.9746, 0.2248, 0.9389], ["N", "1a", 0.0355, 0.5054, 0.26], ["N", "1a", 0.2218, 0.2404, 0.262], ["N", "1a", 0.224, 0.9654, 0.4425], ["N", "1a", 0.2326, 0.0174, 0.9561], ["N", "1a", 0.2505, 0.2285, 0.758], ["N", "1a", 0.2672, 0.5458, 0.0073], ["N", "1a", 0.2669, 0.7296, 0.727], ["N", "1a", 0.4517, 0.7271, 0.4591], ["N", "1a", 0.4634, 0.9606, 0.2196], ["N", "1a", 0.4852, 0.5336, 0.7486], ["N", "1a", 0.7157, 0.4491, 0.9778], ["N", "1a", 0.7531, 0.9895, 0.0243], ["N", "1a", 0.7698, 0.0331, 0.5362], ["N", "1a", 0.9419, 0.4832, 0.7106], ["N", "1a", 0.9559, 0.7377, 0.5004], ["N", "1a", 0.9996, 0.7732, 0.0329]]}}, "values": {"formation_energy_eV_per_atom": -2.467, "energy_above_hull_meV_per_atom": 1, "cohesive_energy_eV_per_atom": 7.5, "band_gap_eV": 2.44, "gap_is_direct": false, "least_direct_gap_eV": 2.53, "density_g_per_cm3": 10.49, "volume_Å3_per_atom": 12.69, "magnetic_order": "none", "formation_energy_with_spin_orbit_eV_per_atom": -2.462, "band_gap_with_spin_orbit_eV": 2.43, "least_direct_gap_with_spin_orbit_eV": 2.52, "dimensions_of_bonding": 3, "is_polar": true, "nearest_neighbours_Å": {"Hf–N": 2.06, "Hf–O": 2.1}, "neighbours": {"Hf1, Hf2, Hf9, Hf11 and Hf14": "4 N at 2.07 to 2.21 Å and 2 O at 2.19 to 2.28 Å", "Hf3 and Hf7": "2 O at 2.11 to 2.25 Å and 4 N at 2.12 to 2.24 Å", "Hf4": "6 N at 2.14 to 2.27 Å", "Hf5 and Hf16": "5 N at 2.12 to 2.25 Å and 1 O at 2.22 to 2.23 Å", "Hf6": "4 N at 2.08 to 2.17 Å and 2 O at 2.31 and 2.33 Å", "Hf8, Hf12 and Hf13": "3 N at 2.06 to 2.22 Å and 3 O at 2.10 to 2.22 Å", "Hf10": "4 N (2 at 2.13, 1 at 2.15 and 1 at 2.19 Å) and 2 O at 2.20 and 2.23 Å [HfN₄O₂ octahedron, angles 79 to 105°]", "Hf15": "3 N (1 at 2.10, 1 at 2.14 and 1 at 2.22 Å) and 3 O (1 at 2.12, 1 at 2.14 and 1 at 2.17 Å)", "O1, O2, O3, O4, O5, O6, O7 and O8": "4 Hf at 2.10 to 2.33 Å", "N1, N2, N3, N4, N5, N7, N8, N9, N10, N11, N13, N14, N15 and N16": "4 Hf at 2.06 to 2.27 Å", "N6 and N12": "4 Hf at 2.12 to 2.24 Å"}, "shortest_distances_of_other_pairs_Å": {"Hf–Hf": 3.18}, "lowest_mixture_of_other_formulas": [{"formula": "Hf3O3N2", "space_group": "Cmc2_1", "share_of_atoms": 0.533, "formation_energy_eV_per_atom": -2.988, "structure_is_from": "our own calculations"}, {"formula": "Hf3N4", "space_group": "Pnma", "share_of_atoms": 0.467, "formation_energy_eV_per_atom": -1.873, "structure_is_from": "the Materials Project"}], "energy_above_that_mixture_meV_per_atom": 1}, "notes_on_the_results": {"notes": ["Through its 0 to 3 O and 3 to 6 N, each Hf shares edges with 6 Hf, and corners with 6 Hf (Hf–N/O–Hf 121 to 131°).", "Another structure of this formula, one from the Materials Project in space group P1 too, lies 4 meV per atom below the crystal, which counts as a tie, and has nearly the same volume.", "No moments survive from a start with parallel spins.", "The band gap is indirect, from a point near k = (0.33, −0.31, 0.27) to Γ. The least direct gap lies at Γ. Here k is in the reciprocal axes of the conventional cell."]}, "run_times": {"relaxation_and_ground_state": ["The learned potential PET-MAD, first guess at the structure, which DFT may not use (40 atoms): 17 s on 4 vCPUs (AMD EPYC).", "r²SCAN single point, 3 runs (40 atoms): from 26 s (18 k-points) to 78 s (96 k-points) on 16 vCPUs (AMD EPYC), summing to 2.7 min.", "r²SCAN relaxation (40 atoms, 3×3×3 k-mesh, 6 steps): 44 s on 16 vCPUs (AMD EPYC).", "r²SCAN single point with band energies, 2 runs (40 atoms, 3×3×3 k-mesh): 40 s (bands at 25 k-points) and 1.8 min (bands at 127 k-points) on 16 vCPUs (AMD EPYC).", "r²SCAN+SOC single point with band energies (40 atoms, 18 k-points, bands at 14 k-points): 2.0 min on 16 vCPUs (AMD EPYC).", "Together these used 2.1 vCPU-hours."]}}